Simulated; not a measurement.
{"formula": "La2Rh5As2", "space_group": "P4/mmm", "property": "Bader charges", "method": {"name": "r²SCAN, with Bader's analysis of the density", "program": "our DFT code", "known_error": "In our tests on over 100 crystals, our DFT code's and VASP's mean charges of an element differed by 0.01 e in the median, and by about 0.3 e at most, in perchlorates, where our DFT code's match a calculation with all the electrons."}, "notes": ["Sites are numbered by element in the order of the structure's list, and are given only where an element's atoms differ by 0.05 e or more.", "A Bader charge is not an oxidation state: in a salt it's usually smaller, and in an alloy it also counts how the atoms share the space.", "Our own script averages the atoms' charges, and gives any maximum of the density on a bond between two like atoms of a non-metal or metalloid to those atoms.", "Electrons between the atoms, as in an electride, count as an atom's unless the density has a maximum there."], "values": {"mean_charges_e": {"La": 1.55, "Rh": -0.53, "As": -0.23}, "charges_of_unlike_sites_e": {"La1": 1.43, "La2": 1.67}, "mean_basin_volumes_Å3": {"La": 19.3, "Rh": 18.5, "As": 17.0}}, "structure": {"cell": {"a": 4.273, "c": 9.054}, "sites": [["La", "1a", 0, 0, 0], ["La", "1b", 0, 0, 0.5], ["Rh", "1c", 0.5, 0.5, 0], ["Rh", "4i", 0, 0.5, 0.2321], ["As", "2h", 0.5, 0.5, 0.3451]], "relaxed_in": "r²SCAN", "starting_structure": "a calculated one from the Alexandria database"}, "ground_state": {"method": "r²SCAN", "program": "our DFT code", "energy_above_hull_meV_per_atom": 55, "magnetic_order": "none"}, "run_times": {"this_property": ["Our DFT code, r²SCAN single point with Bader charges (9 atoms, 512 k-points): 40 s on 4 vCPUs (Intel Xeon)."]}}